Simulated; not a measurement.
{"formula": "La3AgZn", "space_group": "Cmcm", "property": "orbital make-up of the electronic states", "method": {"name": "r²SCAN, with Löwdin's projections of the states", "program": "our DFT code", "known_error": "In our tests on 61 crystals, our DFT code and VASP agreed within 0.05 eV on a centre and 1 point on a share nine times in ten, but another choice of orbitals often changes a share by 10 to 60% of itself, and typically moves a centre by 0.1 eV, or by 0.3 for an early metal's d and 0.7 for a metal's p."}, "notes": ["Our DFT code projects the states on free atoms' orbitals, made orthogonal by Löwdin's method, and our own script averages over energy, so counts and shares are approximate.", "A shell's centre is the mean energy of the middle 80% of its filled states, over all its element's atoms, and its marks are the means around their 10% and 90% points. Its count includes its share of the bonds, so a formally empty shell has one too.", "In our tests against measurement (in arXiv:1505.05245 and arXiv:2007.11150), r²SCAN put the d states of Zn and Cd 1.6 to 3.2 eV too high.", "Energies are from the Fermi level, and states are counted down to −12 eV, or −17 for La 5d and Zn 3d. A shell may have gaps between its marks, so its centre is a mean and needn't be a level. Weight in a distant band can pull a mark far out, and the centre too.", "Densities of states are of both spins, and are converged to about 5%, except beside narrow peaks and in dips. Those at the Fermi level are averaged over about 0.1 eV, so beside a steep edge they take in its tail.", "The rest of the states lies in shells that aren't named, such as most elements' outer s, or in no orbital, as between the atoms. Most metals' empty p shells aren't projected on, so their neighbours' counts and shares take in part of that weight.", "The d shell of La is wide enough to take in part of the neighbours' states, so its weight in the filled states and at the Fermi level can be too high.", "The f shell of La is empty in the free atom, so its count is mixed in from other states, and its weight in the filled states and at the Fermi level depends much on the projection."], "caution": "The crystal's structure or ground state is in some doubt; see the notes after the results.", "structure": {"cell": {"a": 5.397, "b": 20.226, "c": 5.397}, "sites": [["La", "4c", 0, 0.0656, 0.25], ["La", "4c", 0, 0.2496, 0.25], ["La", "4c", 0, 0.4325, 0.25], ["Ag", "4c", 0, 0.6556, 0.25], ["Zn", "4c", 0, 0.8457, 0.25]], "relaxed_in": "r²SCAN", "starting_structure": "a calculated one from the Alexandria database"}, "values": {"filled_shells": {"La 5d": {"electrons_per_atom": 2.4, "centre_eV": -1.31, "lower_mark_eV": -4.0, "upper_mark_eV": -0.2}, "La 4f": {"electrons_per_atom": 0.1, "centre_eV": -0.98, "lower_mark_eV": -4.2, "upper_mark_eV": -0.1}, "Ag 4d": {"electrons_per_atom": 9.7, "centre_eV": -5.05, "lower_mark_eV": -5.2, "upper_mark_eV": -4.8}, "Zn 3d": {"electrons_per_atom": 9.9, "centre_eV": -7.15, "lower_mark_eV": -7.2, "upper_mark_eV": -7.1}}, "states_at_the_fermi_level_per_eV_per_atom": 0.93, "mean_states_per_eV_per_atom_in_ranges_from_the_fermi_level": {"−1.5 to 0 eV": 0.91, "−0.3 to 0 eV": 0.89, "0 to 0.3 eV": 1.0, "0 to 1.5 eV": 1.28}, "shares_at_the_fermi_level_percent": {"La 5d": 76, "La 4f": 7, "Ag 4d": 2, "the rest": 15}, "states_at_the_fermi_level_per_eV_per_atom_of_its_element": {"La 5d": 1.17, "La 4f": 0.1, "Ag 4d": 0.1, "Zn 3d": 0.014}}, "ground_state": {"method": "r²SCAN", "program": "our DFT code", "energy_above_hull_meV_per_atom": 19, "magnetic_order": "ferrimagnetic", "kind_of_order_is_decided_in_this_method": false}, "notes_on_the_results": {"notes": ["Within 1.5 eV of the Fermi level the density of states, per eV and atom and averaged over about 0.1 eV, is highest (2.67) at the upper end of that range. Within 1.5 eV of the Fermi level it is lowest (0.62) at the lower end of that range.", "The remaining notes are on the crystal's structure and ground state.", "The magnetic order is undecided, since the lowest states are too close to rank with confidence. DFT often gives a metal weak moments that the real one lacks, so this one's may not be real."]}, "run_times": {"this_property": ["Our DFT code, r²SCAN single point with density of states (20 atoms, 147 k-points, 576-point k-mesh for the density of states, spin-polarised): 15 min on 16 vCPUs (AMD EPYC)."]}}